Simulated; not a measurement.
{"formula": "Ba5SrCa2", "space_group": "Pmc2_1", "property": "orbital make-up of the electronic states", "method": {"name": "r²SCAN, with Löwdin's projections of the states", "program": "our DFT code", "known_error": "In our tests on 61 crystals, our DFT code and VASP agreed within 0.05 eV on a centre and 1 point on a share nine times in ten, but another choice of orbitals often changes a share by 10 to 60% of itself, and typically moves a centre by 0.1 eV, or by 0.3 for an early metal's d and 0.7 for a metal's p."}, "notes": ["Our DFT code projects the states on free atoms' orbitals, made orthogonal by Löwdin's method, and our own script averages over energy, so counts and shares are approximate.", "A shell's centre is the mean energy of the middle 80% of its filled states, over all its element's atoms, and its marks are the means around their 10% and 90% points. Its count includes its share of the bonds, so a formally empty shell has one too.", "Energies are from the Fermi level, and states are counted down to −17 eV. A shell may have gaps between its marks, so its centre is a mean and needn't be a level. Weight in a distant band can pull a mark far out, and the centre too.", "Densities of states are of both spins, and are converged to about 5%, except beside narrow peaks and in dips. Those at the Fermi level are averaged over about 0.1 eV, so beside a steep edge they take in its tail.", "The rest of the states lies in shells that aren't named, such as most elements' outer s, or in no orbital, as between the atoms. Most metals' empty p shells aren't projected on, so their neighbours' counts and shares take in part of that weight.", "The empty d shells of Ba, Sr and Ca are projected on for the shares, and not for the counts.", "The d shells of Ba, Sr and Ca are wide enough to take in part of the neighbours' states, so their weight at the Fermi level can be too high.", "These states are calculated without spin–orbit coupling, which would split Ba 5p."], "caution": "The crystal's structure or ground state is in some doubt; see the notes after the results.", "structure": {"cell": {"a": 6.995, "b": 8.797, "c": 15.254}, "sites": [["Ba", "2a", 0, 0.0026, 0], ["Ba", "2a", 0, 0.2563, 0.2539], ["Ba", "2a", 0, 0.4943, 0.0084], ["Ba", "2b", 0.5, 0, 0.1716], ["Ba", "2b", 0.5, 0.2596, 0.4212], ["Sr", "2a", 0, 0.2553, 0.7561], ["Ca", "2b", 0.5, 0.2532, 0.9196], ["Ca", "2b", 0.5, 0.4984, 0.6731]], "relaxed_in": "r²SCAN", "starting_structure": "a calculated one from the Alexandria database"}, "values": {"filled_shells": {"Ba 5p": {"electrons_per_atom": 6.0, "centre_eV": -14.6, "lower_mark_eV": -14.8, "upper_mark_eV": -14.4}}, "states_at_the_fermi_level_per_eV_per_atom": 0.44, "mean_states_per_eV_per_atom_in_ranges_from_the_fermi_level": {"−1.5 to 0 eV": 1.0, "−0.3 to 0 eV": 0.95, "0 to 0.3 eV": 0.86, "0 to 1.5 eV": 1.62}, "shares_at_the_fermi_level_percent": {"Ba 5d": 62, "Ca 3d": 11, "Sr 4d": 8, "the rest": 20}, "states_at_the_fermi_level_per_eV_per_atom_of_its_element": {"Ba 5d": 0.43, "Sr 4d": 0.27, "Ca 3d": 0.19}}, "ground_state": {"method": "r²SCAN", "program": "our DFT code", "energy_above_hull_meV_per_atom": 0, "magnetic_order": "ferrimagnetic", "kind_of_order_is_decided_in_this_method": false}, "notes_on_the_results": {"notes": ["Within 1.5 eV of the Fermi level the density of states, per eV and atom and averaged over about 0.1 eV, is highest (2.59) at the upper end of that range. Within 1.5 eV of the Fermi level it is lowest (0.44) at the Fermi level.", "The remaining notes are on the crystal's structure and ground state.", "The crystal's relaxation moved far from the starting structure.", "The crystal's relaxation began in space group Pbam with 16 atoms in the primitive cell, and didn't keep that symmetry.", "The magnetic order is undecided, since no other order was obtained on this structure. DFT often gives a metal weak moments that the real one lacks, so this one's may not be real."]}, "run_times": {"this_property": ["Our DFT code, r²SCAN single point with density of states, 2 runs (16 atoms, 60 k-points, 400-point k-mesh for the density of states, spin-polarised): 18 min each on 16 vCPUs (AMD EPYC).", "Our DFT code, r²SCAN single point with density of states, 2 runs (16 atoms, 192 k-points, 400-point k-mesh for the density of states, spin-polarised): 29 to 38 min each on 32 vCPUs (Intel Xeon).", "Together these used 45 vCPU-hours.", "Of these, the runs added for the analysis of the shells (methods run: r²SCAN) used 20 vCPU-hours.", "Of these, the runs added for the analysis of the Fermi level (methods run: r²SCAN) used 25 vCPU-hours.", "A calculation may also rest on runs that weren't added for it."]}}